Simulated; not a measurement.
{"formula": "Sc2Cu2Ga3", "space_group": "Cmcm", "property": "plasma frequency and Fermi velocity", "method": {"name": "r²SCAN", "program": "The DFT code and BoltzTraP2 26.3.1", "known_error": "In our tests on 28 metals, its plasma frequencies missed the measured ones by 13% in the median and were mostly too high, most of all in the magnets Fe and FeSn, at 1.7 and 2.6 times the measured."}, "notes": ["BoltzTraP2 interpolated the bands from 1110 irreducible k-points. The sums over the Fermi surface are at 300 K, without spin–orbit coupling. The plasma frequency is Drude's, unscreened. All electrons are taken to have one mean free path λ, which isn't calculated. Correlations that make electrons heavier are left out."], "values": {"plasma_frequency_eV": 3.18, "rms_fermi_velocity_1e5_m_per_s": 3.64, "resistivity_times_mean_free_path_1e-16_ohm_m2": 19.6, "lowest_plasma_frequency_eV": 2.78, "highest_plasma_frequency_eV": 3.72, "resistivity_times_mean_free_path_along_best_axis_1e-16_ohm_m2": 15.0, "resistivity_times_mean_free_path_along_worst_axis_1e-16_ohm_m2": 26.1}, "structure": {"cell": {"a": 4, "b": 17.308, "c": 6.733}, "sites": [["Sc", "4c", 0, 0.0493, 0.25], ["Sc", "4c", 0, 0.8424, 0.25], ["Cu", "8f", 0, 0.3053, 0.5583], ["Ga", "4c", 0, 0.2238, 0.25], ["Ga", "8f", 0, 0.4357, 0.0673]], "relaxed_in": "r²SCAN", "starting_structure": "a calculated one from the Alexandria database"}, "ground_state": {"method": "r²SCAN", "program": "dft", "energy_above_hull_meV_per_atom": 56, "magnetic_order": "none"}, "notes_on_the_results": {"notes": ["The plasma frequency is 3.72 eV along a, 2.94 along b and 2.78 along c, with a root mean square of 3.18. On their own k-mesh, these sums have 0.49 states per eV and atom at the Fermi level.", "The resistivity times λ is 15.0 × 10⁻¹⁶ Ω m² along a, 20.7 along b and 26.1 along c, with a harmonic mean of 19.6."]}, "run_times": {"this_property": ["r²SCAN single point with band energies, 7 runs (14 atoms, 200 k-points): from 8 s (bands at 80 k-points) to 63 s (bands at 320 k-points) on 16 vCPUs, summing to 4.2 min.", "BoltzTraP2, band interpolation and Boltzmann transport, 4 runs (14 atoms): from 3 s (9 bands, 80 irreducible k-points) to 11 s (10 bands, 1,110 irreducible k-points) on 4 vCPUs (AMD EPYC), summing to 24 s.", "Together these used 69 vCPU-minutes."]}}